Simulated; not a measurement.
{"formula": "Sr3ScCrO6", "space_group": "R-3c", "property": "effective masses", "method": {"name": "r²SCAN+U without spin–orbit coupling or phonons, as the bare bands' conductivity masses, averaged over each edge's carriers at 300 K", "program": "The DFT code and BoltzTraP2 26.3.1"}, "notes": ["A carrier's mass is the harmonic mean over directions.", "The distance to the next band is the least at one k-point, among the states within 0.1 eV of the edge.", "The moments are held in their order, which a real crystal may have lost at 300 K. Another order, even of nearly the same energy, can halve or double a heavy mass.", "These masses can depend strongly on the U, and with the same U two codes differed by a quarter in one of our tests. Real carriers in such a crystal may hop as small polarons, which are left out.", "Coordinates of k are in the reciprocal axes of the conventional cell.", "The remaining notes are on the crystal's structure and ground state.", "In our tests on oxides, the gap in r²SCAN with a U missed measured ones by 0.5 eV on average, and was about as often too wide as too narrow.", "r²SCAN+U can choose the wrong magnetic order, or give one to a crystal that really has none."], "caution": "Some of these results are doubtful; see the notes after them.", "structure": {"cell": {"a": 9.695, "c": 10.925}, "sites": [["Sr", "18e", 0.366, 0, 0.25], ["Sc", "6a", 0, 0, 0.25], ["Cr", "6b", 0, 0, 0], ["O", "36f", 0.0195, 0.1699, 0.3846]], "relaxed_in": "r²SCAN+U (U = 1 eV on Cr)", "starting_structure": "a calculated one from the Materials Cloud three-dimensional crystals database, as copied in the data set Massive Atomic Diversity"}, "values": {"electron_mass_mₑ": 2.4, "electron_masses_by_direction_mₑ": {"in the ab plane": 3.1, "along c": 1.6}, "electron_density_of_states_mass_mₑ": 4.6, "effective_density_of_conduction_states_at_300_K_per_cm3": 2.5e+20, "conduction_bottom_at": "zone-boundary point k = (0.5, 0, 0.5)", "distance_to_the_next_conduction_band_of_its_spin_eV": 0.2, "hole_mass_mₑ": 13, "hole_masses_by_direction_mₑ": {"in the ab plane": 16, "along c": 9.6}, "hole_density_of_states_mass_mₑ": 18, "effective_density_of_valence_states_at_300_K_per_cm3": 1.9e+21, "valence_top_at": "zone-boundary point k = (0, 1, 0.5)", "distance_to_the_next_valence_band_of_its_spin_eV": 0.0}, "ground_state": {"method": "r²SCAN+U", "program": "dft", "energy_above_hull_meV_per_atom": 0, "magnetic_order": "antiferromagnetic"}, "notes_on_the_results": {"notes": ["Two bands of one spin meet at the valence top."], "on_the_method": {"known_error": "We have no test on magnets or on bands as narrow as its holes', whose masses depend strongly on the functional and the U, and whose real carriers often hop as small polarons."}}, "run_times": {"this_property": ["r²SCAN+U single point with band energies, 5 runs (22 atoms, 128 k-points, spin-polarised): from 27 s (bands at 35 k-points) to 97 s (bands at 320 k-points) on 16 vCPUs (AMD EPYC), summing to 5.4 min.", "BoltzTraP2, band interpolation and Boltzmann transport (22 atoms, 12 bands, 526 irreducible k-points): 7 s on 4 vCPUs (AMD EPYC).", "Together these used 87 vCPU-minutes."]}}